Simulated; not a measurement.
{"formula": "Y2IrPt3Al4", "space_group": "P-4m2", "property": "relaxed structure and formation energy", "method": {"name": "r²SCAN", "program": "dft", "known_error": "On alloys and other crystals with few anions or none in our tests, it missed measured formation enthalpies by 0.05 eV per atom and volumes by 1.5% on average. Its competing phases and elements may have used any of our builds. Put on one zero, their energies agreed within 0.13 meV per atom in nine of ten, but about one magnetic run in fifty ended in another state."}, "notes": ["A learned potential took the relaxation's first steps, and DFT finished it. No distortion of lower symmetry was looked for, except any that an order of spins or orbitals brings, so the crystal may be unstable against one.", "The values with spin–orbit coupling rest on a further run, with no atom moved. All the others leave it out.", "The hull is built from a list of measured and predicted phases of these elements, in the same method. Most of those were relaxed by a learned potential and then loosely by DFT, which in a few left the potential's cell as it was.", "In our tests the cohesive energies of 22 transition metals missed by 0.4 eV per atom on average, and a compound carries its elements' errors in proportion.", "The states at the Fermi level are averaged over about 0.1 eV.", "A label such as Pt1 counts that element's sites, in the structure's order.", "The formation energy is relative to hcp Y (ferromagnetic in r²SCAN, unlike the real metal; the moments lower that metal by about 40 meV per Y atom), fcc Ir, fcc Pt and fcc Al.", "Our list of phases has no other structure of this formula, so none was compared."], "structure": {"cell": {"a": 4.186, "c": 10.324}, "sites": [["Y", "2g", 0, 0.5, 0.2436], ["Ir", "1a", 0, 0, 0], ["Pt", "1b", 0.5, 0.5, 0], ["Pt", "2g", 0, 0.5, 0.6359], ["Al", "1c", 0.5, 0.5, 0.5], ["Al", "1d", 0, 0, 0.5], ["Al", "2g", 0, 0.5, 0.8729]], "relaxed_in": "r²SCAN", "before_relaxation": {"source": "a calculated one from the Alexandria database", "space_group": "P-4m2", "cell": {"a": 4.197, "c": 10.44}, "sites": [["Y", "2g", 0, 0.5, 0.2426], ["Ir", "1a", 0, 0, 0], ["Pt", "1b", 0.5, 0.5, 0], ["Pt", "2g", 0, 0.5, 0.6359], ["Al", "1c", 0.5, 0.5, 0.5], ["Al", "1d", 0, 0, 0.5], ["Al", "2g", 0, 0.5, 0.8721]]}}, "values": {"formation_energy_eV_per_atom": -1.174, "energy_above_hull_meV_per_atom": 15, "cohesive_energy_eV_per_atom": 5.85, "band_gap_eV": 0.0, "states_at_fermi_level_per_eV_per_atom": 0.63, "unenhanced_sommerfeld_coefficient_mJ_per_K2_per_mol_of_atoms": 1.49, "density_g_per_cm3": 9.76, "volume_Å3_per_atom": 18.09, "magnetic_order": "none", "formation_energy_with_spin_orbit_eV_per_atom": -1.166, "band_gap_with_spin_orbit_eV": 0.0, "states_at_fermi_level_with_spin_orbit_per_eV_per_atom": 0.53, "dimensions_of_bonding": 3, "is_polar": false, "nearest_neighbours_Å": {"Pt–Al": 2.45, "Ir–Al": 2.47, "Y–Al": 3.19}, "neighbours": {"Y": "8 Al (4 at 3.19 and 4 at 3.37 Å), 6 Pt (4 at 3.21 and 2 at 3.27 Å) and 2 Ir at 3.27 Å", "Ir": "4 Al at 2.47 Å, 4 Pt at 2.96 Å and 4 Y at 3.27 Å [distorted cuboctahedron]", "Pt1": "4 Al at 2.47 Å, 4 Ir at 2.96 Å and 4 Y at 3.27 Å [distorted cuboctahedron]", "Pt2": "5 Al (1 at 2.45 and 4 at 2.52 Å) and 4 Y at 3.21 Å", "Al1 and Al2": "4 Pt at 2.52 Å, 4 Al at 2.96 Å and 4 Y at 3.37 Å [distorted cuboctahedron]", "Al3": "3 Pt (1 at 2.45 and 2 at 2.47 Å), 2 Ir at 2.47 Å and 4 Y at 3.19 Å"}, "lowest_mixture_of_other_formulas": [{"formula": "Y3Pt5Al6", "space_group": "Immm", "share_of_atoms": 0.35, "formation_energy_eV_per_atom": -1.199, "structure_is_from": "our own calculations"}, {"formula": "Y2Pt4Al3", "space_group": "Cmce", "share_of_atoms": 0.225, "formation_energy_eV_per_atom": -1.257, "structure_is_from": "Alexandria"}, {"formula": "YPtAl", "space_group": "Pnma", "share_of_atoms": 0.225, "formation_energy_eV_per_atom": -1.241, "structure_is_from": "the Materials Project"}, {"formula": "IrAl", "space_group": "Pm-3m", "share_of_atoms": 0.2, "formation_energy_eV_per_atom": -1.037, "structure_is_from": "the Materials Project"}], "energy_above_that_mixture_meV_per_atom": 15}, "notes_on_the_results": {"notes": ["No lower state came from starting with parallel or opposed spins."]}, "run_times": {"relaxation_and_ground_state": ["The learned potential PET-MAD, first guess at the structure, which DFT may not use (10 atoms): 15 s on 4 vCPUs (AMD EPYC).", "r²SCAN single point, 8 runs (10 atoms): from 11 s (196 k-points, light settings) to 26 s (196 k-points, spin-polarised, light settings) on 4 vCPUs (AMD EPYC), summing to 2.3 min.", "r²SCAN single point, 4 runs (20 atoms, spin-polarised, light settings): from 18 s (98 k-points) to 22 s (108 k-points) on 16 vCPUs (AMD EPYC), summing to 80 s.", "r²SCAN relaxation (10 atoms, 200 k-points, 5 steps): 26 s on 4 vCPUs (AMD EPYC).", "r²SCAN single point with band energies (10 atoms, 256 k-points, bands at 126 k-points): 12 s on 16 vCPUs (AMD EPYC).", "r²SCAN single point with density of states (10 atoms, 147 k-points, 1,176-point k-mesh for the density of states): 19 s on 4 vCPUs (AMD EPYC).", "r²SCAN+SOC single point with density of states (10 atoms, 147 k-points, 1,176-point k-mesh for the density of states): 28 s on 16 vCPUs (AMD EPYC).", "Together these used 45 vCPU-minutes."]}}